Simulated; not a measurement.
{"formula": "MgAl2O4", "space_group": "P3m1", "property": "Bader charges", "method": {"name": "r²SCAN, with Bader's analysis of the density", "program": "our DFT code", "known_error": "In our tests on over 100 crystals, our DFT code's and VASP's mean charges of an element differed by 0.01 e in the median, and by about 0.3 e at most, in perchlorates, where our DFT code's match a calculation with all the electrons."}, "notes": ["A Bader charge is not an oxidation state: in a salt it's usually smaller, and in an alloy it also counts how the atoms share the space.", "Our own script averages the atoms' charges, and gives any maximum of the density on a bond between two like atoms of a non-metal or metalloid to those atoms.", "The remaining notes are on the crystal's structure and ground state.", "The gap in r²SCAN is typically 20 to 30% too narrow, by our tests."], "structure": {"cell": {"a": 5.713, "c": 14.005}, "sites": [["Mg", "1a", 0, 0, 0], ["Mg", "1a", 0, 0, 0.2491], ["Mg", "1a", 0, 0, 0.6223], ["Mg", "1b", "1/3", "2/3", 0.3379], ["Mg", "1b", "1/3", "2/3", 0.58], ["Mg", "1c", "2/3", "1/3", 0.9178], ["Al", "1b", "1/3", "2/3", 0.9611], ["Al", "1c", "2/3", "1/3", 0.2931], ["Al", "1c", "2/3", "1/3", 0.6696], ["Al", "3d", 0.1689, 0.8311, 0.7933], ["Al", "3d", 0.5002, 0.4998, 0.1267], ["Al", "3d", 0.8361, 0.1639, 0.458], ["O", "1a", 0, 0, 0.3857], ["O", "1a", 0, 0, 0.8584], ["O", "1b", "1/3", "2/3", 0.1967], ["O", "1b", "1/3", "2/3", 0.7219], ["O", "1c", "2/3", "1/3", 0.0558], ["O", "1c", "2/3", "1/3", 0.5405], ["O", "3d", 0.1539, 0.8461, 0.5301], ["O", "3d", 0.1845, 0.8155, 0.0472], ["O", "3d", 0.481, 0.519, 0.8726], ["O", "3d", 0.5206, 0.4794, 0.3808], ["O", "3d", 0.815, 0.185, 0.2042], ["O", "3d", 0.8369, 0.1631, 0.7171]], "relaxed_in": "r²SCAN", "starting_structure": "a calculated one from the Materials Project"}, "values": {"mean_charges_e": {"Mg": 1.75, "Al": 2.58, "O": -1.73}, "mean_basin_volumes_Å3": {"Mg": 4.9, "Al": 3.2, "O": 13.7}}, "ground_state": {"method": "r²SCAN", "program": "our DFT code", "energy_above_hull_meV_per_atom": 9, "magnetic_order": "none"}, "notes_on_the_results": {"notes": ["The remaining notes are on the crystal's structure and ground state.", "The crystal lies 9 meV per atom above another structure of this formula, a measured one (COD 9005807) in space group Fd-3m."]}, "run_times": {"this_property": ["Our DFT code, r²SCAN single point with Bader charges (42 atoms, 144 k-points): 18 s on 16 vCPUs (AMD EPYC)."]}}